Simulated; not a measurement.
{"formula": "Mg2Cu3Ge", "space_group": "P6_3/mmc", "property": "optical response and colour of a metal", "method": {"name": "r²SCAN", "program": "dft", "known_error": "In our tests on 21 metals, its reflectance near 633 nm missed the measured one by 4 percentage points in the median, but by 19 to 28 in copper, TiN and AuAl₂, and in an earlier test by 38 in VN."}, "notes": ["The spectrum is that of independent particles, without local fields or spin–orbit coupling. The free electrons' damping isn't calculated, but taken as 0.1 eV. The transitions between bands are smeared by 0.1 eV, and their lifetimes, which would smooth peaks and dips, are left out.", "A reflectance is a flat surface's at normal incidence, and the colour is that of its mirror reflection in daylight. They and ε are means over polarisations. The film is free-standing and has that mean ε, and the sunlight is AM1.5G. The sphere is far smaller than the wavelength, and a value for a range is a mean over photon energy.", "r²SCAN puts the filled d bands of Cu too high, so any transitions from them begin too low, in a true metal by some tenths of an eV.", "The lowest plasmon is taken as the first energy at which ε₁ rises through zero with an ε₂ under 2, or under 5 if that zero is sharp. The strongest peak of energy loss can lie far higher. Over 8 eV ε₁ often grazes zero, so the plasmon can be many eV wide, and another zero could have counted. Its energy hasn't been tested against measurement."], "values": {"unscreened_plasma_energy_of_free_electrons_eV": 5.3, "least_unscreened_plasma_energy_over_polarisations_eV": 4.47, "polarisation_of_plasmon_and_onset": "along c", "lowest_plasmon_eV": 15.12, "interband_onset_eV": null, "reflectance_percent": {"450 nm": 63, "550 nm": 66, "633 nm": 60, "650 nm": 61}, "permittivity_at_633_nm": {"ε1": -1.7, "ε2": 28}, "interband_ε2": {"0.5 eV": 26, "0.75 eV": 14, "1 eV": 19, "1.25 eV": 33, "1.5 eV": 35, "2 eV": 28, "3 eV": 14, "5 eV": 5.6}, "plasmonic_quality_−ε1/ε2_at_633_nm": 0.06, "colour_CIELAB": {"L*": 84, "a*": -4, "b*": 1, "C*": 5}, "sunlight_absorbed_by_an_opaque_piece_percent": 37, "daylight_through_a_10_nm_film_percent": 15, "width_of_hyperbolic_range_eV": 0.0, "absorption_of_a_small_sphere_in_water_um2_per_um3": {"400 to 700 nm": 13, "700 to 1350 nm": 4.2}, "mean_interband_ε2_from_800_to_2500_nm": 24}, "structure": {"cell": {"a": 5.01, "c": 7.996}, "sites": [["Mg", "4f", "1/3", "2/3", 0.0629], ["Cu", "6h", 0.8294, 0.6588, 0.25], ["Ge", "2a", 0, 0, 0]], "relaxed_in": "r²SCAN", "starting_structure": "a calculated one from the Materials Project"}, "ground_state": {"method": "r²SCAN", "program": "dft", "energy_above_hull_meV_per_atom": 0, "magnetic_order": "none"}, "notes_on_the_results": {"notes": ["The free electrons' plasma energy is 5.30 eV (4.5 across c and 6.7 along c). The plasmon is given for light polarised along c, where the crystal conducts best. That polarisation's ε₁ first rises through zero at 1.28 eV, but with an ε₂ of 25 that is too damped to count as a plasmon. The lowest zero that is sharp, or has little loss, is the plasmon at 15.12 eV.", "Up to 8 eV, the mean ε₂ of the transitions between bands has a local peak of 35 at 1.4 eV. For light polarised along c, the ε₂ of the transitions between bands is already over 1 at 0.3 eV, the lowest energy that is looked at, so no onset is given. A clear window, in which it stays under 1 just above the plasmon, is looked for only where the plasmon lies under 5 eV.", "At 633 nm, depending on the polarisation, it reflects 59% across c and 63% along c, a contrast of 4 points.", "The absorption of a small sphere of it in water has no strong, clear peak between 0.5 and 5 eV, but rises to 92 μm² per μm³ by 5 eV. The sphere's plasmon needs ε₁ near −3.5 and a small ε₂.", "From 0.84 eV to 1.27 eV, ε₁ is negative for one polarisation and positive for another, and that is the widest of several such stretches. But to count as hyperbolic it has to be larger in size than ε₂ in both, and no such range is 0.05 eV wide. Within that stretch it comes nearest at 1.02 eV, where ε is 15 + 23i across c and −16 + 22i along c."]}, "run_times": {"this_property": ["r²SCAN single point with independent-particle optics (12 atoms, 486 k-points, 54 empty bands, k·p interpolation between the k-points): 75 s on one H100 GPU."]}}